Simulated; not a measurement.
{"formula": "LaPt2Si2", "space_group": "P4/nmm", "property": "shifts of the vibrations at Γ with pressure", "method": {"name": "harmonic modes at Γ, from force constants by perturbation theory in r²SCAN, in cells with 2% less and more volume, with the shape and atoms relaxed", "program": "The DFT code, with our own scripts for the modes and their slopes", "known_error": "In our only test on a metal, Sb, the slope was nearly twice the measured one, while in 14 insulators without moments, half of 62 measured slopes, all under 10 cm⁻¹ per GPa, were met within 0.4."}, "notes": ["A Grüneisen parameter is −d ln ν/d ln V, and a slope is that times the frequency over the bulk modulus, both at zero pressure and 0 K.", "In our tests, two codes' Grüneisen parameters differed by up to 0.15 for lines above 170 cm⁻¹, and mostly by up to 0.4 for those from 90 to 150, and none under 90 was compared. For a line near 90 cm⁻¹ that pressure softens fast, they were −5.9 and −4.4.", "In our tests on 20 non-magnetic metals in r²SCAN, 1.5 times the k-points along each axis changed the highest line's Grüneisen parameter by 3% or less in 18, and by 10 and 14% in the other two.", "The k-points can move a metal's low modes far: in our tests a denser mesh raised one by half in one metal, and made a large imaginary one real in another.", "Wavevectors q are in the reciprocal axes of the conventional cell.", "The values leave out spin–orbit coupling."], "caution": "Some of these results are doubtful; see the notes after them.", "structure": {"origin_choice": 2, "cell": {"a": 4.311, "c": 9.848}, "sites": [["La", "2c", 0.25, 0.25, 0.2565], ["Pt", "2a", 0.75, 0.25, 0], ["Pt", "2c", 0.25, 0.25, 0.6198], ["Si", "2b", 0.75, 0.25, 0.5], ["Si", "2c", 0.25, 0.25, 0.8718]], "relaxed_in": "r²SCAN", "starting_structure": "a calculated one from the Materials Project"}, "values": {"highest_mode_slope_cm-1_per_GPa": 3.5, "highest_mode_gruneisen_parameter": 1.54, "least_gruneisen_parameter_of_modes_from_50_cm-1": 0.6, "modes": [{"frequency_cm-1": 60, "symmetry": "Eg", "allowed_in": "Raman", "gruneisen_parameter": 4.6, "slope_cm-1_per_GPa": 1.8, "kinetic_energy_and_motion": "Pt 95%"}, {"frequency_cm-1": 72, "symmetry": "Eu", "allowed_in": "infrared", "gruneisen_parameter": 1.8, "slope_cm-1_per_GPa": 0.8, "kinetic_energy_and_motion": "Pt 92%"}, {"frequency_cm-1": 77, "symmetry": "B1g", "allowed_in": "Raman", "gruneisen_parameter": 2.2, "slope_cm-1_per_GPa": 1.1, "kinetic_energy_and_motion": "Pt 100%"}, {"frequency_cm-1": 95, "symmetry": "Eg", "allowed_in": "Raman", "gruneisen_parameter": 0.6, "slope_cm-1_per_GPa": 0.3, "kinetic_energy_and_motion": "Pt 88%"}, {"frequency_cm-1": 102, "symmetry": "Eg", "allowed_in": "Raman", "gruneisen_parameter": 2.1, "slope_cm-1_per_GPa": 1.4, "kinetic_energy_and_motion": "La 95%"}, {"frequency_cm-1": 114, "symmetry": "A2u", "allowed_in": "infrared", "gruneisen_parameter": 2.4, "slope_cm-1_per_GPa": 1.8, "kinetic_energy_and_motion": "Pt 96%"}, {"frequency_cm-1": 120, "symmetry": "A1g", "allowed_in": "Raman", "gruneisen_parameter": 2.2, "slope_cm-1_per_GPa": 1.7, "kinetic_energy_and_motion": "La 96%"}, {"frequency_cm-1": 122, "symmetry": "Eu", "allowed_in": "infrared", "gruneisen_parameter": 2.4, "slope_cm-1_per_GPa": 1.9, "kinetic_energy_and_motion": "La 71%, Pt 27%"}, {"frequency_cm-1": 129, "symmetry": "A1g", "allowed_in": "Raman", "gruneisen_parameter": 1.7, "slope_cm-1_per_GPa": 1.5, "kinetic_energy_and_motion": "Pt 94%"}, {"frequency_cm-1": 132, "symmetry": "A2u", "allowed_in": "infrared", "gruneisen_parameter": 2.1, "slope_cm-1_per_GPa": 1.8, "kinetic_energy_and_motion": "La 73%, Pt 27%"}, {"frequency_cm-1": 269, "symmetry": "Eu", "allowed_in": "infrared", "gruneisen_parameter": 1.86, "slope_cm-1_per_GPa": 3.3, "kinetic_energy_and_motion": "Si 93%; stretches Pt–Si"}, {"frequency_cm-1": 278, "symmetry": "B1g", "allowed_in": "Raman", "gruneisen_parameter": 1.83, "slope_cm-1_per_GPa": 3.3, "kinetic_energy_and_motion": "Si 100%; stretches Pt–Si"}, {"frequency_cm-1": 287, "symmetry": "Eg", "allowed_in": "Raman", "gruneisen_parameter": 1.65, "slope_cm-1_per_GPa": 3.1, "kinetic_energy_and_motion": "Si 94%; stretches Pt–Si"}, {"frequency_cm-1": 296, "symmetry": "Eu", "allowed_in": "infrared", "gruneisen_parameter": 1.9, "slope_cm-1_per_GPa": 3.7, "kinetic_energy_and_motion": "Si 90%; stretches Pt–Si"}, {"frequency_cm-1": 302, "symmetry": "A2u", "allowed_in": "infrared", "gruneisen_parameter": 2.51, "slope_cm-1_per_GPa": 5.0, "kinetic_energy_and_motion": "Si 90%; stretches Pt–Si"}, {"frequency_cm-1": 324, "symmetry": "Eg", "allowed_in": "Raman", "gruneisen_parameter": 1.89, "slope_cm-1_per_GPa": 4.0, "kinetic_energy_and_motion": "Si 91%; stretches Pt–Si"}, {"frequency_cm-1": 331, "symmetry": "A1g", "allowed_in": "Raman", "gruneisen_parameter": 2.39, "slope_cm-1_per_GPa": 5.2, "kinetic_energy_and_motion": "Si 97%; stretches Pt–Si"}, {"frequency_cm-1": 342, "symmetry": "A2u", "allowed_in": "infrared", "gruneisen_parameter": 1.54, "slope_cm-1_per_GPa": 3.5, "kinetic_energy_and_motion": "Si 96%; stretches Pt–Si"}], "bulk_modulus_GPa": 152, "percent_change_of_axes_for_1_percent_of_volume": {"a": 0.37, "c": 0.27}}, "ground_state": {"method": "r²SCAN", "program": "dft", "energy_above_hull_meV_per_atom": 0, "magnetic_order": "none"}, "notes_on_the_results": {"notes": ["If it's really a metal, free electrons largely hide the infrared lines.", "Its harmonic spectrum, by frozen waves, has a mode of 35i cm⁻¹ at q = (1/4, 1/4, 1/4), so the crystal may distort at 0 K, and all of this is for the undistorted structure."]}, "run_times": {"this_property": ["r²SCAN relaxation in a fixed cell, 3 runs (10 atoms, 486 k-points): from 24 s (3 steps) to 70 s (4 steps) on 4 vCPUs, summing to 2.5 min.", "r²SCAN relaxation in a fixed cell, 4 runs (10 atoms, 486 k-points, 2 steps): 9 s each on 16 vCPUs (AMD EPYC), summing to 36 s.", "r²SCAN DFPT Γ-point phonons with their ground state, 3 runs (10 atoms, 486 k-points): 5.4 to 5.7 min each on 16 vCPUs (AMD EPYC), summing to 16 min.", "Together these used 4.7 vCPU-hours."]}}